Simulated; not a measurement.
{"formula": "CaScO(AsO4)", "space_group": "C2/c", "property": "Bader charges", "method": {"name": "r²SCAN, with Bader's analysis of the density", "program": "our DFT code", "known_error": "In our tests on over 100 crystals, our DFT code's and VASP's mean charges of an element differed by 0.01 e in the median, and by about 0.3 e at most, in perchlorates, where our DFT code's match a calculation with all the electrons."}, "notes": ["A Bader charge is not an oxidation state: in a salt it's usually smaller, and in an alloy it also counts how the atoms share the space.", "Our own script averages the atoms' charges, and gives any maximum of the density on a bond between two like atoms of a non-metal or metalloid to those atoms.", "The remaining notes are on the crystal's structure and ground state.", "The gap in r²SCAN is typically 20 to 30% too narrow, by our tests."], "values": {"mean_charges_e": {"Ca": 1.65, "Sc": 2.13, "As": 2.82, "O": -1.32}, "mean_basin_volumes_Å3": {"Ca": 12.5, "Sc": 8.4, "As": 7.6, "O": 15.1}}, "structure": {"cell": {"a": 6.837, "b": 9.097, "c": 7.242, "beta": 112.54}, "sites": [["Ca", "4e", 0, 0.3233, 0.25], ["Sc", "4a", 0, 0, 0], ["As", "4e", 0, 0.6745, 0.25], ["O", "4e", 0, 0.0846, 0.25], ["O", "8f", 0.1122, 0.2187, 0.6254], ["O", "8f", 0.1711, 0.4393, 0.9204]], "relaxed_in": "r²SCAN", "starting_structure": "a calculated one from the Alexandria database"}, "ground_state": {"method": "r²SCAN", "program": "our DFT code", "energy_above_hull_meV_per_atom": 24, "magnetic_order": "none"}, "run_times": {"this_property": ["Our DFT code, r²SCAN single point with Bader charges (16 atoms, 192 k-points): 10 s on 16 vCPUs (AMD EPYC)."]}}